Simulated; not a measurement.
{"formula": "Pd4Pt7Cu", "space_group": "P-3m1", "property": "Bader charges", "method": {"name": "r²SCAN, with Bader's analysis of the density", "program": "our DFT code", "known_error": "In our tests on over 100 crystals, our DFT code's and VASP's mean charges of an element differed by 0.01 e in the median, and by about 0.3 e at most, in perchlorates, where our DFT code's match a calculation with all the electrons."}, "notes": ["Sites are numbered by element in the order of the structure's list, and are given only where an element's atoms differ by 0.05 e or more.", "A Bader charge is not an oxidation state: in a salt it's usually smaller, and in an alloy it also counts how the atoms share the space.", "Our own script averages the atoms' charges, and gives any maximum of the density on a bond between two like atoms of a non-metal or metalloid to those atoms.", "Electrons between the atoms, as in an electride, count as an atom's unless the density has a maximum there.", "The values leave out spin–orbit coupling."], "caution": "The crystal's structure or ground state is in some doubt; see the notes after the results.", "structure": {"cell": {"a": 2.754, "c": 27.173}, "sites": [["Pd", "2d", "1/3", "2/3", 0.0842], ["Pd", "2d", "1/3", "2/3", 0.3379], ["Pt", "1a", 0, 0, 0], ["Pt", "2c", 0, 0, 0.2537], ["Pt", "2d", "1/3", "2/3", 0.5768], ["Pt", "2d", "1/3", "2/3", 0.8319], ["Cu", "1b", 0, 0, 0.5]], "relaxed_in": "r²SCAN", "starting_structure": "a calculated one from the Alexandria database"}, "values": {"mean_charges_e": {"Pd": 0.1, "Pt": -0.11, "Cu": 0.37}, "charges_of_unlike_sites_e": {"Pt1": -0.11, "Pt2": -0.05, "Pt3": -0.23, "Pt4": -0.05}, "mean_basin_volumes_Å3": {"Pd": 14.1, "Pt": 15.9, "Cu": 10.8}}, "ground_state": {"method": "r²SCAN", "program": "our DFT code", "energy_above_hull_meV_per_atom": 22, "magnetic_order": "ferromagnetic", "kind_of_order_is_decided_in_this_method": false}, "notes_on_the_results": {"notes": ["The remaining notes are on the crystal's structure and ground state.", "The magnetic order is undecided, since the lowest states are too close to rank with confidence. DFT often gives a metal weak moments that the real one lacks, so this one's may not be real.", "The moments vanish in a run with spin–orbit coupling, so the magnetic order that is given may exist only without it."]}, "run_times": {"this_property": ["Our DFT code, r²SCAN single point with Bader charges (12 atoms, 648 k-points, spin-polarised): 42 s on 16 vCPUs (AMD EPYC)."]}}